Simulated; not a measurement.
{"formula": "RbCrMo2O8", "space_group": "P-3m1", "property": "refractive index and optical absorption", "method": {"name": "r²SCAN+U by independent particles, moved to HSE06's gap, without excitons, local fields, phonons or spin–orbit coupling", "program": "dft", "known_error": "We have no test on magnets, and in our tests on 54 other crystals with direct gaps over 1.2 eV, it missed the refractive index measured below the gap by 3% on average."}, "notes": ["In a magnet one shift for all transitions is crude, and those within an ion's own shell, which colour many such crystals, are missing.", "The onsets share the error of HSE06's gap. In our tests on 44 magnetic insulators of 3d metals, HSE06 missed the measured gap, mostly an edge of absorption, by 0.7 eV on average, and was usually too wide.", "The remaining notes are on the crystal's structure and ground state.", "In our tests on oxides, the gap in r²SCAN with a U missed measured ones by 0.5 eV on average, and was about as often too wide as too narrow.", "r²SCAN+U can choose the wrong magnetic order, or give one to a crystal that really has none."], "caution": "Some of these results are doubtful; see the notes after them.", "values": {"refractive_index_at_long_wavelengths": 1.9, "electronic_permittivity": 3.59, "refractive_index_at_589_nm": 1.94, "refractive_index_at_589_nm_by_polarisation": {"across c": 1.95, "along c": 1.94}, "birefringence_at_long_wavelengths": 0.001, "birefringence_at_589_nm": 0.009, "abbe_number": 25, "onset_of_direct_absorption_at_1_per_μm_eV": 4.46, "onset_above_band_gap_eV": 0.27, "onset_of_direct_absorption_at_10_per_μm_eV": 4.58, "direct_absorption_at_589_nm_per_μm": 0, "efficiency_of_an_ideal_solar_cell_0.5_μm_thick_by_direct_absorption_percent": 0.0}, "structure": {"cell": {"a": 5.664, "c": 7.447}, "sites": [["Rb", "1a", 0, 0, 0], ["Cr", "1b", 0, 0, 0.5], ["Mo", "2d", "1/3", "2/3", 0.2709], ["O", "2d", "1/3", "2/3", 0.0395], ["O", "6i", 0.161, 0.839, 0.3447]], "relaxed_in": "r²SCAN+U (U = 1 eV on Cr and 2.7 eV on Mo)", "starting_structure": "a calculated one from the Open Quantum Materials Database"}, "ground_state": {"method": "r²SCAN+U", "program": "dft", "energy_above_hull_meV_per_atom": 0, "magnetic_order": "antiferromagnetic"}, "notes_on_the_results": {"notes": ["Every transition is moved up by 1.25 eV, which makes the least direct gap 4.34 eV, as in HSE06. The band gap in HSE06 is 4.20 eV, and without phonons nothing is absorbed between the two.", "The transition across r²SCAN+U's least direct gap is forbidden or nearly so: its Kane energy 2|p|²/m is under 0.01 eV. The first transition at that point whose mean Kane energy is 1 eV or more lies 1.26 eV higher.", "Some polarisation reaches 1 per μm at 4.44 eV, and at 4.54 eV all of them do, a spread of 0.10 eV. By axis, it is first reached at 4.46 eV across c and 4.54 eV along c.", "Up to 11 eV, the mean ε₂, smoothed by 0.1 eV, has peaks of 6.1 at 6.4 eV, 3.3 at 9.2 eV and 3.5 at 10.1 eV.", "The order of its spins splits polarisations that the given structure makes alike, so the spread of the onsets is unsure, and the birefringence may owe something to that order."]}, "run_times": {"this_property": ["HSE06 single point with band energies (24 atoms, 30 k-points, bands at 6 k-points, spin-polarised): 1.8 min on 16 vCPUs (AMD EPYC).", "r²SCAN+U single point with independent-particle optics (24 atoms, 144 k-points, 212 bands, k·p interpolation between the k-points, spin-polarised): 5.0 min on 16 vCPUs (Intel Xeon).", "r²SCAN+U single point with independent-particle optics (24 atoms, 144 k-points, 1 k-point for the optics, 71 empty bands, spin-polarised): 69 s on 16 vCPUs (Intel Xeon).", "Together these used 2.1 vCPU-hours."]}}